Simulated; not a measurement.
{"formula": "CsCuF5", "space_group": "Immm", "property": "Bader charges", "method": {"name": "r²SCAN, with Bader's analysis of the density", "program": "our DFT code", "known_error": "In our tests on over 100 crystals, our DFT code's and VASP's mean charges of an element differed by 0.01 e in the median, and by about 0.3 e at most, in perchlorates, where our DFT code's match a calculation with all the electrons."}, "notes": ["A Bader charge is not an oxidation state: in a salt it's usually smaller, and in an alloy it also counts how the atoms share the space.", "Our own script averages the atoms' charges, and gives any maximum of the density on a bond between two like atoms of a non-metal or metalloid to those atoms.", "The remaining notes are on the crystal's structure and ground state.", "r²SCAN can choose the wrong magnetic order, or give one to a crystal that really has none."], "caution": "The crystal's structure or ground state is in some doubt; see the notes after the results.", "structure": {"cell": {"a": 3.919, "b": 6.86, "c": 8.436}, "sites": [["Cs", "2a", 0, 0, 0], ["Cu", "2c", 0.5, 0.5, 0], ["F", "2d", 0.5, 0, 0.5], ["F", "8l", 0, 0.1824, 0.3535]], "relaxed_in": "r²SCAN", "starting_structure": "a calculated one from the Alexandria database"}, "values": {"mean_charges_e": {"Cs": 0.95, "Cu": 1.82, "F": -0.55}, "mean_basin_volumes_Å3": {"Cs": 33.5, "Cu": 6.4, "F": 14.3}}, "ground_state": {"method": "r²SCAN", "program": "our DFT code", "energy_above_hull_meV_per_atom": 7, "magnetic_order": "antiferromagnetic"}, "notes_on_the_results": {"notes": ["The remaining notes are on the crystal's structure and ground state.", "The crystal lies 7 meV per atom above another structure of this formula, one from our own calculations in space group P-1.", "Without a U, the gap in r²SCAN of a compound with moments on an open d shell can be several times too narrow."]}, "run_times": {"this_property": ["Our DFT code, r²SCAN single point with Bader charges (14 atoms, 192 k-points, spin-polarised): 22 s on 16 vCPUs (Intel Xeon)."]}}